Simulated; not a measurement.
{"formula": "V12FeSi3", "space_group": "Pmmm", "property": "relaxed structure and formation energy", "method": {"name": "r²SCAN", "program": "dft", "known_error": "On magnetic metals in our tests, it missed measured formation enthalpies by 0.08 eV per atom and volumes by 2% on average. Its competing phases and elements may have used any of our builds. Put on one zero, their energies agreed within 0.13 meV per atom in nine of ten, but about one magnetic run in fifty ended in another state."}, "notes": ["A learned potential took the relaxation's first steps, and DFT finished it. No distortion of lower symmetry was looked for, except any that an order of spins or orbitals brings, so the crystal may be unstable against one.", "The hull is built from a list of measured and predicted phases of these elements, in the same method. Most of those were relaxed by a learned potential and then loosely by DFT, which in a few left the potential's cell as it was.", "In our tests the cohesive energies of 22 transition metals missed by 0.4 eV per atom on average, and a compound carries its elements' errors in proportion.", "The states at the Fermi level are averaged over about 0.1 eV.", "A label such as V1 counts that element's sites, in the structure's order.", "The formation energy is relative to bcc V, ferromagnetic bcc Fe and diamond Si.", "Our list of phases has no other structure of this formula, so none was compared.", "r²SCAN puts the magnetic metals Cr, Fe and Co too low in energy beside many of their compounds, so one that has been made can seem unstable, most of all where that element is among its competing phases. In our tests, the formation energies of CoSb, Co₂P, Zr₂Co, HfCo₂, FeGe, FeSi and Cr₃Si lay about 0.1 to 0.2 eV per atom above measured ones, but those of Pt's alloys with Cr or Fe (CrPt₃, FePt, FePt₃ and Fe₃Pt) lay about as far below.", "r²SCAN can give a metal moments that are too large, or that the real one lacks, and can choose the wrong order."], "caution": "Some of these results are doubtful; see the notes after them.", "structure": {"cell": {"a": 4.655, "b": 4.663, "c": 9.352}, "sites": [["V", "2m", 0, 0.2527, 0], ["V", "2n", 0, 0.2442, 0.5], ["V", "2s", 0.5, 0, 0.1177], ["V", "2s", 0.5, 0, 0.3702], ["V", "4x", 0.2525, 0.5, 0.2477], ["Fe", "1f", 0.5, 0.5, 0], ["Si", "1h", 0.5, 0.5, 0.5], ["Si", "2q", 0, 0, 0.2506]], "relaxed_in": "r²SCAN", "before_relaxation": {"source": "a calculated one from the Alexandria database", "space_group": "Pmmm", "cell": {"a": 4.672, "b": 4.682, "c": 9.382}, "sites": [["V", "2m", 0, 0.2531, 0], ["V", "2n", 0, 0.2444, 0.5], ["V", "2s", 0.5, 0, 0.1187], ["V", "2s", 0.5, 0, 0.3703], ["V", "4x", 0.252, 0.5, 0.2463], ["Fe", "1f", 0.5, 0.5, 0], ["Si", "1h", 0.5, 0.5, 0.5], ["Si", "2q", 0, 0, 0.2513]]}}, "values": {"formation_energy_eV_per_atom": -0.4, "energy_above_hull_meV_per_atom": 3, "cohesive_energy_eV_per_atom": 5.07, "band_gap_eV": 0.0, "states_at_fermi_level_per_eV_per_atom": 0.91, "unenhanced_sommerfeld_coefficient_mJ_per_K2_per_mol_of_atoms": 2.14, "density_g_per_cm3": 6.15, "volume_Å3_per_atom": 12.69, "magnetic_order": "ferrimagnetic", "kind_of_order_is_decided_in_this_method": false, "net_moment_μB_per_formula_unit": 0.43, "dimensions_of_bonding": 3, "is_polar": false, "nearest_neighbours_Å": {"V–V": 2.2, "V–Fe": 2.58, "V–Si": 2.58}, "neighbours": {"V1 and V3": "10 V (2 at 2.20 to 2.36 and 8 at 2.83 to 2.87 Å), 2 Fe at 2.58 to 2.60 Å and 2 Si at 2.62 to 2.64 Å", "V2 and V4": "10 V (2 at 2.28 to 2.43 and 8 at 2.84 to 2.89 Å) and 4 Si at 2.58 to 2.63 Å", "V5": "10 V (2 at 2.30 to 2.35 and 8 at 2.84 to 2.89 Å), 1 Fe at 2.59 Å and 3 Si (2 at 2.61 and 1 at 2.63 Å)", "Fe": "12 V (4 at 2.58, 4 at 2.59 and 4 at 2.60 Å) [icosahedron]", "Si1 and Si2": "12 V at 2.58 to 2.64 Å [icosahedron]"}, "lowest_mixture_of_other_formulas": [{"formula": "V3Si", "space_group": "Pm-3n", "share_of_atoms": 0.75, "formation_energy_eV_per_atom": -0.509, "structure_is_from": "the Materials Project"}, {"formula": "V3Fe", "space_group": "P4/mmm", "share_of_atoms": 0.25, "formation_energy_eV_per_atom": -0.085, "structure_is_by_analogy": true}], "energy_above_that_mixture_meV_per_atom": 3}, "notes_on_the_results": {"notes": ["The relaxed crystal is itself among the listed phases, one from Alexandria.", "The magnetic order is undecided, since the lowest states are too close to rank with confidence."]}, "run_times": {"relaxation_and_ground_state": ["The learned potential PET-OMat, first guess at the structure, which DFT may not use (16 atoms): 7 s on 4 vCPUs (Intel Xeon).", "r²SCAN single point, 15 runs (16 atoms): from 10 s (216 k-points, light settings) to 2.8 min (448 k-points, spin-polarised) on 4 vCPUs, summing to 12 min.", "r²SCAN single point, 9 runs (spin-polarised): from 8 s (16 atoms, 280 k-points, light settings) to 94 s (32 atoms, 224 k-points) on 16 vCPUs (AMD EPYC), summing to 5.4 min.", "r²SCAN relaxation (16 atoms, 180 k-points, spin-polarised, 5 steps): 26 s on 16 vCPUs (AMD EPYC).", "r²SCAN relaxation, 2 runs (16 atoms, 180 k-points): 24 s (5 steps) and 3.7 min (spin-polarised, 8 steps) on 4 vCPUs.", "r²SCAN single point, 2 runs (16 atoms, 180 k-points, spin-polarised, light settings): 44 to 50 s each on 16 vCPUs (AMD EPYC).", "r²SCAN single point, 3 runs (16 atoms, 180 k-points, spin-polarised, light settings): 2.0 to 2.5 min each on 4 vCPUs, summing to 6.7 min.", "r²SCAN single point with band energies (16 atoms, 448 k-points, bands at 203 k-points, spin-polarised): 58 s on 16 vCPUs (AMD EPYC).", "Together these used 3.7 vCPU-hours."]}}